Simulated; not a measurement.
{"formula": "Ac2NiSnO6", "space_group": "P2_1/c", "property": "electric field gradients and quadrupole couplings", "method": {"name": "r²SCAN+U (U = 2.4 eV on Ni)", "program": "our DFT code", "known_error": "In our tests on 74 crystals, none a known magnet or with a U, 83 quadrupole couplings lay typically 10% from the measured ones, but small ones can be far off, and in four salts with nearly degenerate d orbitals Fe's Mössbauer splittings were mostly 1.6 to 3 times too large."}, "notes": ["The gradients are for atoms at rest. Vzz is the tensor's principal value of largest size. A coupling is the size of eQVzz/h, for the isotope's tabulated quadrupole moment Q (Stone, IAEA, INDC(NDS)-0833, 2021). A site's number counts its element's sites in the structure's order.", "Spin–orbit coupling is left out, which can move the gradients at and beside Sn. In our tests it moved some heavy elements' by next to nothing, and Bi's in Bi₂Se₃ by over half.", "The gradient at Ni is less sure than the known error says. In our repeats of gradients over 0.3 × 10²¹ V/m² that passed our other checks, our DFT code's and VASP's sizes differed by over a quarter at 17 of 48 sites of Ni and 12 of 44 of Ir, against 4% of all others.", "We haven't compared a gradient at Ac with measurement, so the known error doesn't cover it.", "The gradients are those of the magnetic state, whose order, uneven filling of the orbitals or slight distortion can give a site a gradient or an asymmetry that the structure's symmetry forbids. Where it makes a site's atoms differ, the largest is given. An NQR line leaves out the hyperfine field of that order, which would split it.", "The remaining notes are on the crystal's structure and ground state.", "In our tests on oxides of divalent Mn or Ni, the gap in r²SCAN with a U was mostly too narrow, by up to 1.8 eV.", "r²SCAN+U can choose the wrong magnetic order, or give one to a crystal that really has none."], "values": {"sites": {"Ni": {"Vzz_1e21_V_per_m2": -0.19, "asymmetry": 0.52, "isotope": "61Ni", "quadrupole_coupling_size_MHz": 0.743, "highest_NQR_line_MHz": 0.388}, "Ac": {"Vzz_1e21_V_per_m2": -23.3, "asymmetry": 0.25}, "Sn": {"Vzz_1e21_V_per_m2": 0.87, "asymmetry": 0.68}, "O1": {"Vzz_1e21_V_per_m2": 6.18, "asymmetry": 0.18, "Vzz_axis": "towards a neighbouring Sn", "isotope": "17O", "quadrupole_coupling_size_MHz": 3.82, "highest_NQR_line_MHz": 1.14}, "O2": {"Vzz_1e21_V_per_m2": 6.2, "asymmetry": 0.17, "Vzz_axis": "towards a neighbouring Sn", "isotope": "17O", "quadrupole_coupling_size_MHz": 3.84, "highest_NQR_line_MHz": 1.14}, "O3": {"Vzz_1e21_V_per_m2": 6.31, "asymmetry": 0.14, "Vzz_axis": "towards a neighbouring Sn", "isotope": "17O", "quadrupole_coupling_size_MHz": 3.9, "highest_NQR_line_MHz": 1.17}}}, "structure": {"cell": {"a": 5.771, "b": 5.753, "c": 9.963, "beta": 125.31}, "sites": [["Ni", "2a", 0, 0, 0], ["Ac", "4e", 0.2434, 0.0255, 0.7494], ["Sn", "2d", 0.5, 0, 0.5], ["O", "4e", 0.1855, 0.2202, 0.4615], ["O", "4e", 0.2417, 0.7229, 0.461], ["O", "4e", 0.3237, 0.0131, 0.252]], "relaxed_in": "r²SCAN+U (U = 2.4 eV on Ni)", "starting_structure": "a calculated one from the Alexandria database"}, "ground_state": {"method": "r²SCAN+U", "program": "our DFT code", "energy_above_hull_meV_per_atom": 0, "magnetic_order": "antiferromagnetic"}, "notes_on_the_results": {"notes": ["By Löwdin's projections, O1's p orbital along the axis of Vzz holds 1.60 electrons, and the two across it 1.71 each on average; O2's p orbital along the axis of Vzz holds 1.60 electrons, and the two across it 1.71 each on average; O3's p orbital along the axis of Vzz holds 1.60 electrons, and the two across it 1.71 each on average. These counts move charge from anions to cations, so they compare only between sites with like neighbours, and to about 0.03 electron. In our tests an imbalance of under 0.2 electron followed the gradient poorly."]}, "run_times": {"this_property": ["Our DFT code, r²SCAN+U single point with electric field gradients (40 atoms, 96 k-points, spin-polarised): 7.2 min on 16 vCPUs (Intel Xeon).", "Our DFT code, r²SCAN+U single point (40 atoms, 96 k-points, spin-polarised): 7.0 min on 16 vCPUs (Intel Xeon).", "Together these used 3.8 vCPU-hours."]}}